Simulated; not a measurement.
{"formula": "CrAu8", "space_group": "I4/mmm", "property": "plasma frequency and Fermi velocity", "method": {"name": "r²SCAN", "program": "The DFT code and BoltzTraP2 26.3.1", "known_error": "In our tests on 28 metals, its plasma frequencies missed the measured ones by 13% in the median and were mostly too high, most of all in the magnets Fe and FeSn, at 1.7 and 2.6 times the measured."}, "notes": ["BoltzTraP2 interpolated the bands from 2112 irreducible k-points. The sums over the Fermi surface are at 300 K, without spin–orbit coupling. The plasma frequency is Drude's, unscreened. All electrons are taken to have one mean free path λ, which isn't calculated. Correlations that make electrons heavier are left out.", "These are the figures of the magnetic order that is given, and can change much with that order.", "The remaining notes are on the crystal's structure and ground state.", "r²SCAN puts the magnetic metals Cr, Fe and Co too low in energy beside many of their compounds, so one that has been made can seem unstable, most of all where that element is among its competing phases.", "r²SCAN can give a metal moments that are too large, or that the real one lacks, and can choose the wrong order."], "structure": {"cell": {"a": 8.729, "c": 4.094}, "sites": [["Cr", "2a", 0, 0, 0], ["Au", "8h", 0.3366, 0.3366, 0], ["Au", "8i", 0.3305, 0, 0]], "relaxed_in": "r²SCAN", "starting_structure": "a calculated one from the Alexandria database"}, "values": {"plasma_frequency_eV": 6.01, "rms_fermi_velocity_1e5_m_per_s": 9.06, "resistivity_times_mean_free_path_1e-16_ohm_m2": 13.1, "lowest_plasma_frequency_eV": 5.92, "highest_plasma_frequency_eV": 6.18, "resistivity_times_mean_free_path_along_best_axis_1e-16_ohm_m2": 12.8, "resistivity_times_mean_free_path_along_worst_axis_1e-16_ohm_m2": 13.3, "spin_polarisation_of_current_percent": -7}, "ground_state": {"method": "r²SCAN", "program": "dft", "energy_above_hull_meV_per_atom": 8, "magnetic_order": "ferromagnetic"}, "notes_on_the_results": {"notes": ["The plasma frequency is 5.92 eV in the ab plane and 6.18 along c, with a root mean square of 6.01.", "The resistivity times λ is 13.3 × 10⁻¹⁶ Ω m² in the ab plane and 12.8 along c, with a harmonic mean of 13.1.", "The mean plasma frequency is 4.11 eV for the majority spin and 4.39 eV for the minority spin, which add in squares. In these sums the two spins have 0.12 and 0.18 states per eV and atom, with root-mean-square velocities of 9.82 and 8.52 × 10⁵ m/s. With one relaxation time, the current's spin polarisation is 7%, in favour of the minority spin."]}, "run_times": {"this_property": ["r²SCAN single point with band energies, 14 runs (9 atoms, 648 k-points, spin-polarised): from 14 s (bands at 78 k-points) to 34 s (bands at 414 k-points) on 16 vCPUs (AMD EPYC), summing to 5.3 min.", "BoltzTraP2, band interpolation and Boltzmann transport, 5 runs (9 atoms, 11 bands): from 22 s (78 irreducible k-points) to 59 s (2,112 irreducible k-points) on 4 vCPUs (AMD EPYC), summing to 2.8 min.", "Together these used 96 vCPU-minutes."]}}